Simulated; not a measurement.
{"formula": "TaCuGa", "space_group": "I4/mmm", "property": "relaxed structure and formation energy", "method": {"name": "r²SCAN", "program": "dft", "known_error": "On alloys and other crystals with few anions or none in our tests, it missed measured formation enthalpies by 0.05 eV per atom and volumes by 1.5% on average. Its competing phases and elements may have used any of our builds. Put on one zero, their energies agreed within 0.13 meV per atom in nine of ten, but about one magnetic run in fifty ended in another state."}, "notes": ["A learned potential took the relaxation's first steps, and DFT finished it. No distortion of lower symmetry was looked for, except any that an order of spins or orbitals brings, so the crystal may be unstable against one.", "The values with spin–orbit coupling rest on a further run, with no atom moved. All the others leave it out.", "The hull is built from a list of measured and predicted phases of these elements, in the same method. Most of those were relaxed by a learned potential and then loosely by DFT, which in a few left the potential's cell as it was.", "In our tests the cohesive energies of 22 transition metals missed by 0.4 eV per atom on average, and a compound carries its elements' errors in proportion.", "The states at the Fermi level are averaged over about 0.1 eV.", "The formation energy is relative to bcc Ta, fcc Cu and α-Ga."], "structure": {"cell": {"a": 3.626, "c": 13.337}, "sites": [["Ta", "4e", 0, 0, 0.1784], ["Cu", "4c", 0, 0.5, 0], ["Ga", "4e", 0, 0, 0.3755]], "relaxed_in": "r²SCAN", "before_relaxation": {"source": "a calculated one from the Alexandria database", "space_group": "I4/mmm", "cell": {"a": 3.658, "c": 13.485}, "sites": [["Ta", "4e", 0, 0, 0.1789], ["Cu", "4c", 0, 0.5, 0], ["Ga", "4e", 0, 0, 0.3749]]}}, "values": {"formation_energy_eV_per_atom": -0.172, "energy_above_hull_meV_per_atom": 83, "cohesive_energy_eV_per_atom": 5.07, "band_gap_eV": 0.0, "states_at_fermi_level_per_eV_per_atom": 0.37, "unenhanced_sommerfeld_coefficient_mJ_per_K2_per_mol_of_atoms": 0.86, "density_g_per_cm3": 11.9, "volume_Å3_per_atom": 14.62, "magnetic_order": "none", "formation_energy_with_spin_orbit_eV_per_atom": -0.171, "band_gap_with_spin_orbit_eV": 0.0, "states_at_fermi_level_with_spin_orbit_per_eV_per_atom": 0.38, "dimensions_of_bonding": 3, "is_polar": false, "nearest_neighbours_Å": {"Cu–Ga": 2.46, "Ta–Ga": 2.63}, "neighbours": {"Ta": "5 Ga (1 at 2.63 and 4 at 2.66 Å), 4 Cu at 2.99 Å and 4 Ta at 3.20 Å", "Cu": "4 Ga at 2.46 Å, 4 Cu at 2.56 Å and 4 Ta at 2.99 Å [cuboctahedron]", "Ga": "4 Cu at 2.46 Å and 5 Ta (1 at 2.63 and 4 at 2.66 Å)"}, "shortest_distances_of_other_pairs_Å": {"Ga–Ga": 3.32}, "lowest_mixture_of_other_formulas": [{"formula": "Ta3Ga2", "space_group": "P4/mbm", "share_of_atoms": 0.556, "formation_energy_eV_per_atom": -0.364, "structure_is_from": "the Materials Project"}, {"formula": "Cu3Ga", "space_group": "P6_3/mmc", "share_of_atoms": 0.444, "formation_energy_eV_per_atom": -0.105, "structure_is_from": "the Materials Project"}], "energy_above_that_mixture_meV_per_atom": 77}, "notes_on_the_results": {"notes": ["The crystal lies 83 meV per atom above another structure of this formula, one from our own calculations in space group Cmcm. That structure has a formation energy of −0.255 eV per atom and 14.2 Å³ per atom, and is listed with 12 atoms in its primitive cell. On its own mesh of k-points, that structure's gap is zero in r²SCAN.", "No lower state came from starting with parallel or opposed spins."]}, "run_times": {"relaxation_and_ground_state": ["The learned potential PET-MAD, first guess at the structure, which DFT may not use (6 atoms): 15 s on 4 vCPUs (Intel Xeon).", "r²SCAN single point, 12 runs: from 7 s (6 atoms, 392 k-points, light settings) to 34 s (12 atoms, 200 k-points, spin-polarised, light settings) on 4 vCPUs (Intel Xeon), summing to 3.5 min.", "r²SCAN relaxation (6 atoms, 512 k-points, 6 steps): 21 s on 4 vCPUs (Intel Xeon).", "r²SCAN single point with band energies (6 atoms, 512 k-points, bands at 223 k-points): 23 s on 4 vCPUs (Intel Xeon).", "r²SCAN single point with density of states (6 atoms, 243 k-points, 1,944-point k-mesh for the density of states): 17 s on 4 vCPUs (Intel Xeon).", "r²SCAN+SOC single point with density of states (6 atoms, 243 k-points, 1,944-point k-mesh for the density of states): 13 s on 16 vCPUs (Intel Xeon).", "Together these used 22 vCPU-minutes."]}}